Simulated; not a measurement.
{"formula": "Mn2Pd4AlSn", "space_group": "R-3m", "property": "Mössbauer parameters", "of": {"nucleus": "119Sn"}, "method": {"name": "r²SCAN", "program": "dft", "known_error": "In our tests its isomer shifts missed 27 measured ones by 0.12 mm/s on average, and its splittings were typically a quarter off, and too large for tin(II)."}, "notes": ["The parameters are for atoms at rest. Velocities are for the γ ray of 23.87 keV. The splitting has the sign of eQVzz, for the excited level's tabulated quadrupole moment Q of −132 mb (Stone, IAEA, INDC(NDS)-0833, 2021).", "The hyperfine field rests on the calculated magnetic order, leaves out its orbital and dipolar parts, and isn't given as a value. At Sb in Pd₂MnSb it was 15% too large (Phys. Rev. C 13, OSTI 7362589).", "The isomer shift is against CaSnO₃ or SnO₂, from the density at the nucleus by a straight line that is fitted to the measured shifts of 27 sites. How well it ranks similar crystals hasn't been tested.", "Spin–orbit coupling is left out, which can move the gradients at and beside Sn. In our tests it moved some heavy elements' by next to nothing, and Bi's in Bi₂Se₃ by over half.", "The gradients are those of the magnetic state, whose order, uneven filling of the orbitals or slight distortion can give a site a gradient or an asymmetry that the structure's symmetry forbids.", "The remaining notes are on the crystal's structure and ground state.", "r²SCAN can give a metal moments that are too large, or that the real one lacks, and can choose the wrong order."], "values": {"sites": {"Sn": {"isomer_shift_mm_per_s": 1.38, "quadrupole_splitting_mm_per_s": 0.05, "Vzz_1e21_V_per_m2": -0.55, "asymmetry": 0, "Vzz_axis": "along c (towards a neighbouring Pd)", "contact_hyperfine_field_T": null}}}, "structure": {"cell": {"a": 4.424, "c": 21.864}, "sites": [["Mn", "6c", 0, 0, 0.2507], ["Pd", "6c", 0, 0, 0.1184], ["Pd", "6c", 0, 0, 0.3711], ["Al", "3a", 0, 0, 0], ["Sn", "3b", 0, 0, 0.5]], "relaxed_in": "r²SCAN", "starting_structure": "a calculated one, made by putting other elements into a structure from the Materials Project or the Crystallography Open Database and relaxing it with the learned potential PET-OMat"}, "ground_state": {"method": "r²SCAN", "program": "dft", "energy_above_hull_meV_per_atom": 9, "magnetic_order": "ferromagnetic"}, "notes_on_the_results": {"notes": ["At Sn the calculation gives a contact hyperfine field of +2.3 T, counted as positive along the crystal's net spin moment.", "By Löwdin's projections, Sn's valence shell holds 1.39 s and 3.18 p electrons, of which the p orbital along the axis of Vzz holds 1.07 electrons, and the two across it 1.05 each on average. These counts move charge from anions to cations, so they compare only between sites with like neighbours, and to about 0.03 electron. In our tests an imbalance of under 0.2 electron followed the gradient poorly. In a few test crystals an s electron was worth about +3.6 mm/s of shift, and a p electron −0.4."]}, "run_times": {"this_property": ["r²SCAN single point with electric field gradients, 2 runs (8 atoms, spin-polarised): 34 s (1,728 k-points) and 58 s (4,000 k-points) on 16 vCPUs (AMD EPYC).", "r²SCAN single point (8 atoms, 864 k-points, spin-polarised): 24 s on 16 vCPUs (AMD EPYC).", "Together these used 31 vCPU-minutes."]}}